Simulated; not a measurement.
{"formula": "MgNb2Co2", "space_group": "P4/mbm", "property": "altermagnetism and spin splitting", "method": {"name": "r²SCAN", "program": "The DFT code and BoltzTraP2 26.3.1", "known_error": "Its classing of a given order agreed with a second analysis for all 137 antiferromagnets in our tests, and r²SCAN overstated the largest splitting by 40% in the one metal that we set against photoemission (Yang et al., arXiv:2405.12575)."}, "notes": ["The remaining notes are on the crystal's structure and ground state.", "r²SCAN puts the magnetic metals Cr, Fe and Co too low in energy beside many of their compounds, so one that has been made can seem unstable, most of all where that element is among its competing phases.", "r²SCAN can give a metal moments that are too large, or that the real one lacks, and can choose the wrong order."], "caution": "Some of these results are doubtful; see the notes after them.", "structure": {"cell": {"a": 7.107, "c": 3.007}, "sites": [["Mg", "2a", 0, 0, 0], ["Nb", "4h", 0.1657, 0.6657, 0.5], ["Co", "4g", 0.3708, 0.8708, 0]], "relaxed_in": "r²SCAN", "starting_structure": "a calculated one from the Alexandria database"}, "values": {"is_altermagnet": true, "largest_spin_moment_within_a_sphere_μB": 1.03, "wave_type": "d", "mean_splitting_in_the_top_1_eV_of_filled_states_eV": 0.049, "mean_splitting_in_the_bottom_1_eV_of_empty_states_eV": 0.077, "largest_splitting_in_those_filled_states_eV": 0.426, "largest_spin_polarisation_of_a_current_percent": null, "is_clearly_below_other_sorts_of_order": null, "best_other_order_less_best_altermagnet_meV_per_magnetic_atom": 8.0}, "ground_state": {"method": "r²SCAN", "program": "dft", "energy_above_hull_meV_per_atom": 94, "magnetic_order": "antiferromagnetic"}, "notes_on_the_results": {"notes": ["Those differ slightly, which adds to the error of any difference between the runs, and can by itself fail a check.", "In the calculated order, spins are parallel out to 3.01 Å, and opposed in all of the Co–Co pairs at 3.95 Å and in none at 3.97 Å. The real crystal's pattern can be another.", "It is an altermagnet, of d-wave type. No translation or inversion takes one spin's atoms to the other's, but a fourfold rotation does. So the two spins' bands are split, with a sign that changes across two surfaces through Γ. Of the orders that were searched, the best that isn't an altermagnet lies 11 meV per Co higher. That compares the best order of each sort on the structure and k-points of the search's rougher runs, and so leaves out what each gains by relaxing. An order that alternates from cell to cell is no altermagnet. For each of the 5 distinct ways to double the cell, the one that is most like this order was also run, with no atom moved from this order's own relaxed structure. The lowest of those, which alternates across the (100) planes, lies 8 meV per Co higher. The energy that is given for the best other order counts the lowest of the doubled cells too.", "The splittings leave out spin–orbit coupling, and are between each band and the same band of the other spin at its k-point. A mean splitting is over a mesh of 1,009 k-points that is skewed to keep off the planes where symmetry allows no splitting. The largest splitting found in the top 1 eV of the filled states is 0.43 eV, between −1.11 and −0.68 eV from the Fermi level, at a point near k = (0.31, 0.3, 0.4). Bands are paired in order of energy, which understates a splitting where they cross. By BoltzTraP2, at 300 K and with one relaxation time for both spins, a current is polarised by 3% at most, which is less than the k-mesh resolves. Here k is in the reciprocal axes of the conventional cell."]}, "run_times": {"this_property": ["r²SCAN single point with band energies (10 atoms, 550 k-points, bands at 504 k-points, spin-polarised): 54 s on 16 vCPUs (Intel Xeon).", "BoltzTraP2, band interpolation and Boltzmann transport for one spin (10 atoms, 6 bands, 240 irreducible k-points): 2 s on 16 vCPUs (Intel Xeon).", "r²SCAN single point (10 atoms, 320 k-points, spin-polarised): 55 s on 4 vCPUs (Intel Xeon).", "r²SCAN single point, 8 runs (20 atoms, 160 k-points, spin-polarised): 14 s to 2.0 min each on 16 vCPUs, summing to 6.5 min.", "r²SCAN single point (20 atoms, 160 k-points, spin-polarised): 2.5 min on 16 vCPUs (Intel Xeon).", "Together these used 2.7 vCPU-hours."]}}